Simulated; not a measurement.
{"pair": "Rh–Ag", "atomic_numbers": [45, 47], "series": ["Short-range repulsion between Rh and another atom", "Short-range repulsion between Ag and another atom"], "about": "The energy of two neutral atoms as they're pushed together, over that of the separate atoms in the same method. It sets how an ion scatters and slows in plasma etching, sputtering and implantation. Each value is that of the lowest electronic state found with the nuclei at rest. A real collision can be too fast to stay in that state, and can eject electrons, and in a solid the neighbours change the last few eV.", "method": "All-electron calculations in PySCF, spin-unrestricted, with scalar relativity (spin-free X2C), Gaussian nuclei, density fitting and no spin–orbit coupling. The basis is Dyall's uncontracted all-electron triple-zeta one, to which we added even-tempered diffuse functions, and d and f functions in its gaps. It has no counterpoise correction. Of the functionals, r²SCAN is the main one, and only ωB97M-V has a term for dispersion.", "search": "At each distance r²SCAN searched the spins and the numbers of filled σ, π, δ and φ orbitals, in the like double-zeta basis, with real orbitals and the symmetry C2v. It moved one electron at a time, tried the neighbouring distances' configurations and orbitals, and tried opposite spins on the two atoms. The other methods ranked up to twelve of its configurations within 2 eV of its lowest, in that basis. Its own lowest few and each of theirs were then run in the triple-zeta basis, where each method gives its lowest. They all start from r²SCAN's orbitals, so they can miss a state that it puts higher or lacks, as where Hartree–Fock would part the two spins further, or slide into another of the same symmetry. No solution's stability was tested, so one may be a saddle point, and too high. For each free atom, up to eight within 2 eV were run in every method. A d-block atom was also run from every high-spin filling of its s and d orbitals, and of their hybrids. Under about 100 eV, Hartree–Fock then made a like search of its own for the pair, and gives the lower of its two results. MP2 and CCSD(T) weren't run on that search's states.", "correlated_methods": "CCSD(T) is unrestricted MP2 in the triple-zeta basis, plus the difference between CCSD(T) and MP2 in the double-zeta one, without its highest empty orbitals. For the pair it's the lowest over the configurations that are lowest in r²SCAN, ωB97M-V or MP2. A run with an amplitude over 0.6 has broken down, and isn't counted, for the pair or for an atom. CCSD(T) also needs the same Hartree–Fock determinant in both bases. So under 100 eV it isn't given where a jump in the difference between their MP2 correlation energies suggests otherwise, as at about 0.2% of points. MP2 and CCSD(T) correlate the outer 36 of the 92 electrons, and are given only at distances where a gap still lies between those and the rest. In MP2 tests of four heavy pairs that freeze shallow shells, that raised the repulsion by up to 4% at 20 to 110 eV, and by up to 16% at a few eV.", "formulas": "ZBL, Kr–C and Molière aren't calculations of this pair. They're the general screened Coulomb formulas that simulators of sputtering and implantation use, with the last two on Firsov's screening length, as in SDTrimSP's manual (Mutzke et al., report IPP 2019-02).", "numerical_checks": "A sample of 89 pairs was searched again, about twice as widely. Atoms with open d shells are the hardest to search, and there is one such atom in 39 of those pairs, and two in 14. Of the sample's 1845 distances, the second search was over 0.05 eV lower at 5 (at worst by 0.08 eV, for Mg–La at 2.2 Å, or 4% of its energy of 2.11 eV), and the first at 4 (at worst by 0.12 eV, for Br–Zr at 2 Å, or 7.1% of its energy of -1.67 eV). At 24 test geometries of 12 pairs, a much finer grid, exact integrals on the same density, and dropping fewer nearly dependent functions each moved r²SCAN's repulsion by at most 0.004 eV, and at most 0.7%.", "lab_check": "This sort of pair hasn't been checked against measurements, which we have only for pairs of noble gases. Pairs of noble gases missed our check against 26 curves of 14 pairs, which were fitted to the scattering of fast beams between 1954 and 1974, and mostly come from one review (Leonas, Sov. Phys. Usp. 15, 266 (1973)). At the middles of those curves, from 0.4 to 78 eV, r²SCAN's closest approach is off by a mean 5.4% (the mark was 5%, the signed mean is +3.7% and the worst 13%), CCSD(T)'s by 5.4% and the ZBL formula's by 9.7%. In its changes between pairs, of a mean 0.61 Å, r²SCAN is off by 21% (the mark was a third), with the right sign in 219 of the 222 over 0.1 Å.", "doubts": ["Some of these results are doubtful; see the notes after them."], "free_atoms_in_r²SCAN": {"Rh": {"spin": 3, "highest_filled_level_eV": -4.94, "spin_in_other_methods": {"LDA": 1, "MP2": 1}}, "Ag": {"spin": 1, "highest_filled_level_eV": -4.94}}, "energies_eV": [{"distance_Å": 0.35, "r²SCAN": 8365.2, "LDA": 8340.9, "PBE0": 8359.9, "ωB97M-V": 8365.0, "Hartree–Fock": 8380.2, "ZBL": 8379.2, "Kr–C": 7863.0, "Molière": 8805.1}, {"distance_Å": 0.4, "r²SCAN": 5731.4, "LDA": 5711.9, "PBE0": 5727.3, "ωB97M-V": 5731.1, "Hartree–Fock": 5742.5, "MP2": 5738.2, "CCSD(T)": 5739.0, "ZBL": 5793.9, "Kr–C": 5409.4, "Molière": 6332.1}, {"distance_Å": 0.45, "r²SCAN": 4096.2, "LDA": 4080.5, "PBE0": 4093.6, "ωB97M-V": 4096.7, "Hartree–Fock": 4105.6, "MP2": 4101.8, "CCSD(T)": 4102.8, "ZBL": 4118.8, "Kr–C": 3820.0, "Molière": 4653.0}, {"distance_Å": 0.5, "r²SCAN": 3027.1, "LDA": 3014.7, "PBE0": 3025.6, "ωB97M-V": 3028.2, "Hartree–Fock": 3037.2, "MP2": 3031.2, "CCSD(T)": 3032.4, "ZBL": 2994.6, "Kr–C": 2756.7, "Molière": 3473.8}, {"distance_Å": 0.6, "r²SCAN": 1728.0, "LDA": 1717.5, "PBE0": 1726.5, "ωB97M-V": 1728.6, "Hartree–Fock": 1736.8, "MP2": 1730.4, "CCSD(T)": 1731.6, "ZBL": 1668.1, "Kr–C": 1512.2, "Molière": 2002.4}, {"distance_Å": 0.7, "r²SCAN": 993.0, "LDA": 984.9, "PBE0": 991.7, "ωB97M-V": 993.4, "Hartree–Fock": 999.0, "MP2": 993.9, "CCSD(T)": 995.1, "ZBL": 979.4, "Kr–C": 874.7, "Molière": 1190.7}, {"distance_Å": 0.8, "r²SCAN": 573.6, "LDA": 568.0, "PBE0": 572.8, "ωB97M-V": 574.0, "Hartree–Fock": 577.4, "MP2": 573.8, "CCSD(T)": 574.6, "ZBL": 598.0, "Kr–C": 525.8, "Molière": 723.5}, {"distance_Å": 0.9, "r²SCAN": 344.4, "LDA": 340.3, "PBE0": 344.0, "ωB97M-V": 344.7, "Hartree–Fock": 347.3, "MP2": 344.1, "CCSD(T)": 344.8, "ZBL": 376.5, "Kr–C": 325.2, "Molière": 446.7}, {"distance_Å": 1.0, "r²SCAN": 215.3, "LDA": 212.0, "PBE0": 215.1, "ωB97M-V": 215.6, "Hartree–Fock": 218.0, "MP2": 214.5, "CCSD(T)": 215.3, "ZBL": 243.2, "Kr–C": 205.4, "Molière": 279.3}, {"distance_Å": 1.1, "r²SCAN": 138.3, "LDA": 135.5, "PBE0": 138.5, "ωB97M-V": 139.0, "Hartree–Fock": 141.6, "MP2": 137.6, "CCSD(T)": 138.8, "ZBL": 160.7, "Kr–C": 131.8, "Molière": 176.4}, {"distance_Å": 1.2, "r²SCAN": 89.46, "LDA": 86.73, "PBE0": 89.84, "ωB97M-V": 90.28, "Hartree–Fock": 93.36, "MP2": 88.64, "CCSD(T)": 90.15, "ZBL": 108.3, "Kr–C": 85.59, "Molière": 112.3}, {"distance_Å": 1.3, "r²SCAN": 57.69, "LDA": 54.96, "PBE0": 58.13, "ωB97M-V": 58.5, "Hartree–Fock": 62.44, "MP2": 57.23, "CCSD(T)": 58.49, "ZBL": 74.28, "Kr–C": 56.12, "Molière": 72.05}, {"distance_Å": 1.4, "r²SCAN": 36.88, "LDA": 34.18, "PBE0": 37.27, "ωB97M-V": 37.54, "Hartree–Fock": 41.98, "MP2": 35.59, "CCSD(T)": 37.04, "ZBL": 51.81, "Kr–C": 37.07, "Molière": 46.48}, {"distance_Å": 1.5, "r²SCAN": 23.3, "LDA": 20.82, "PBE0": 23.72, "ωB97M-V": 23.89, "Hartree–Fock": 28.32, "MP2": 22.16, "CCSD(T)": 23.44, "ZBL": 36.69, "Kr–C": 24.64, "Molière": 30.14}, {"distance_Å": 1.6, "r²SCAN": 14.55, "LDA": 12.26, "PBE0": 14.99, "ωB97M-V": 15.07, "Hartree–Fock": 19.31, "MP2": 13.6, "CCSD(T)": 14.67, "ZBL": 26.33, "Kr–C": 16.46, "Molière": 19.63}, {"distance_Å": 1.8, "r²SCAN": 5.061, "LDA": 3.295, "PBE0": 5.502, "ωB97M-V": 5.559, "Hartree–Fock": 8.54, "MP2": 4.919, "CCSD(T)": 5.322, "ZBL": 14.06, "Kr–C": 7.441, "Molière": 8.423}, {"distance_Å": 2.0, "r²SCAN": 0.677, "LDA": -0.514, "PBE0": 1.114, "ωB97M-V": 1.115, "Hartree–Fock": 3.381, "MP2": 0.637, "CCSD(T)": 0.929, "ZBL": 7.809, "Kr–C": 3.408, "Molière": 3.659}, {"distance_Å": 2.2, "r²SCAN": -1.119, "LDA": -2.061, "PBE0": -0.781, "ωB97M-V": -0.867, "Hartree–Fock": 1.072, "MP2": -1.148, "CCSD(T)": -0.948, "ZBL": 4.47, "Kr–C": 1.577, "Molière": 1.606}, {"distance_Å": 2.4, "r²SCAN": -1.712, "LDA": -2.514, "PBE0": -1.457, "ωB97M-V": -1.598, "Hartree–Fock": 0.081, "MP2": -1.704, "CCSD(T)": -1.59, "ZBL": 2.619, "Kr–C": 0.736, "Molière": 0.71}], "closest_approach": {"about": "The turning point of a head-on collision with that energy in the centre-of-mass frame, by interpolating each method's energies.", "values": [{"energy_eV": 1, "distance_Å": {"r²SCAN": 1.977, "LDA": 1.899, "PBE0": 2.008, "ωB97M-V": 2.008, "Hartree–Fock": 2.209, "MP2": 1.974, "CCSD(T)": 1.995, "ZBL": 2.776, "Kr–C": 2.319, "Molière": 2.316}, "formulas'_errors_in_%_of_r²SCAN's_distance": {"ZBL": 40.4, "Kr–C": 17.3, "Molière": 17.1}, "of_the_methods_but_Hartree–Fock": {"spread_in_%_of_r²SCAN's_distance": 5.6, "against_ZBL": "all stop the atoms closer together"}}, {"energy_eV": 3, "distance_Å": {"r²SCAN": 1.874, "LDA": 1.811, "PBE0": 1.894, "ωB97M-V": 1.895, "Hartree–Fock": 2.024, "MP2": 1.871, "CCSD(T)": 1.886, "ZBL": 2.348, "Kr–C": 2.033, "Molière": 2.048}, "formulas'_errors_in_%_of_r²SCAN's_distance": {"ZBL": 25.3, "Kr–C": 8.5, "Molière": 9.3}, "of_the_methods_but_Hartree–Fock": {"spread_in_%_of_r²SCAN's_distance": 4.5, "against_ZBL": "all stop the atoms closer together"}}, {"energy_eV": 10, "distance_Å": {"r²SCAN": 1.676, "LDA": 1.636, "PBE0": 1.685, "ωB97M-V": 1.687, "Hartree–Fock": 1.763, "MP2": 1.664, "CCSD(T)": 1.68, "ZBL": 1.914, "Kr–C": 1.725, "Molière": 1.759}, "formulas'_errors_in_%_of_r²SCAN's_distance": {"ZBL": 14.2, "Kr–C": 2.9, "Molière": 4.9}, "of_the_methods_but_Hartree–Fock": {"spread_in_%_of_r²SCAN's_distance": 3.0, "against_ZBL": "all stop the atoms closer together"}}, {"energy_eV": 30, "distance_Å": {"r²SCAN": 1.445, "LDA": 1.427, "PBE0": 1.448, "ωB97M-V": 1.45, "Hartree–Fock": 1.485, "MP2": 1.436, "CCSD(T)": 1.446, "ZBL": 1.56, "Kr–C": 1.452, "Molière": 1.501}, "formulas'_errors_in_%_of_r²SCAN's_distance": {"ZBL": 8.0, "Kr–C": 0.4, "Molière": 3.9}, "of_the_methods_but_Hartree–Fock": {"spread_in_%_of_r²SCAN's_distance": 1.6, "against_ZBL": "all stop the atoms closer together"}}, {"energy_eV": 100, "distance_Å": {"r²SCAN": 1.174, "LDA": 1.168, "PBE0": 1.175, "ωB97M-V": 1.176, "Hartree–Fock": 1.183, "MP2": 1.173, "CCSD(T)": 1.176, "ZBL": 1.221, "Kr–C": 1.164, "Molière": 1.226}, "formulas'_errors_in_%_of_r²SCAN's_distance": {"ZBL": 3.9, "Kr–C": -0.9, "Molière": 4.4}, "of_the_methods_but_Hartree–Fock": {"spread_in_%_of_r²SCAN's_distance": 0.7, "against_ZBL": "all stop the atoms closer together"}}, {"energy_eV": 300, "distance_Å": {"r²SCAN": 0.929, "LDA": 0.926, "PBE0": 0.928, "ωB97M-V": 0.929, "Hartree–Fock": 0.931, "MP2": 0.928, "CCSD(T)": 0.929, "ZBL": 0.951, "Kr–C": 0.917, "Molière": 0.985}, "formulas'_errors_in_%_of_r²SCAN's_distance": {"ZBL": 2.4, "Kr–C": -1.2, "Molière": 6.0}, "of_the_methods_but_Hartree–Fock": {"spread_in_%_of_r²SCAN's_distance": 0.3, "against_ZBL": "all stop the atoms closer together"}}, {"energy_eV": 1000, "distance_Å": {"r²SCAN": 0.699, "LDA": 0.697, "PBE0": 0.698, "ωB97M-V": 0.699, "Hartree–Fock": 0.7, "MP2": 0.699, "CCSD(T)": 0.699, "ZBL": 0.696, "Kr–C": 0.675, "Molière": 0.735}, "formulas'_errors_in_%_of_r²SCAN's_distance": {"ZBL": -0.4, "Kr–C": -3.4, "Molière": 5.1}, "of_the_methods_but_Hartree–Fock": {"spread_in_%_of_r²SCAN's_distance": 0.3, "against_ZBL": "all stop the atoms farther apart"}}, {"energy_eV": 3000, "distance_Å": {"r²SCAN": 0.502, "LDA": 0.501, "PBE0": 0.501, "ωB97M-V": 0.502, "Hartree–Fock": 0.502, "MP2": 0.502, "CCSD(T)": 0.502, "ZBL": 0.4997, "Kr–C": 0.4867, "Molière": 0.526}, "formulas'_errors_in_%_of_r²SCAN's_distance": {"ZBL": -0.4, "Kr–C": -2.9, "Molière": 4.9}, "of_the_methods_but_Hartree–Fock": {"spread_in_%_of_r²SCAN's_distance": 0.2, "against_ZBL": "all stop the atoms farther apart"}}]}, "momentum_transfer_cross_section": {"about": "The classical scattering integral of 1 − cos θ over the impact area, at that energy in the centre-of-mass frame, by our own quadrature. A calculated curve counts only where it's positive, so the pair's attraction is left out. The nuclear stopping is the energy that the moving atom loses to one at rest, integrated over the impact area, and so is that area times half its loss in a head-on collision. It's for the elements' mean masses, and leaves out electronic stopping.", "values": [{"energy_eV": 100, "area_Å²": {"r²SCAN": 4.97, "LDA": 4.9, "PBE0": 4.97, "ωB97M-V": 4.98, "Hartree–Fock": 5.08, "MP2": 4.94, "CCSD(T)": 4.98, "ZBL": 5.42, "Kr–C": 4.87, "Molière": 5.33}, "formulas'_errors_in_%_of_r²SCAN's_area": {"ZBL": 9.1, "Kr–C": -2.0, "Molière": 7.3}, "nuclear_stopping": {"Rh on Ag": {"energy_in_the_laboratory_eV": 195, "eV_Å²": {"r²SCAN": 485.0, "ZBL": 529.0}}, "Ag on Rh": {"energy_in_the_laboratory_eV": 205, "eV_Å²": {"r²SCAN": 508.0, "ZBL": 554.0}}}}, {"energy_eV": 300, "area_Å²": {"r²SCAN": 3.19, "LDA": 3.17, "PBE0": 3.19, "ωB97M-V": 3.19, "Hartree–Fock": 3.2, "MP2": 3.19, "CCSD(T)": 3.19, "ZBL": 3.36, "Kr–C": 3.11, "Molière": 3.53}, "formulas'_errors_in_%_of_r²SCAN's_area": {"ZBL": 5.2, "Kr–C": -2.6, "Molière": 10.7}, "nuclear_stopping": {"Rh on Ag": {"energy_in_the_laboratory_eV": 586, "eV_Å²": {"r²SCAN": 935.0, "ZBL": 984.0}}, "Ag on Rh": {"energy_in_the_laboratory_eV": 614, "eV_Å²": {"r²SCAN": 980.0, "ZBL": 1030.0}}}}, {"energy_eV": 1000, "area_Å²": {"r²SCAN": 1.84, "LDA": 1.83, "PBE0": 1.83, "ωB97M-V": 1.84, "Hartree–Fock": 1.84, "MP2": 1.84, "CCSD(T)": 1.84, "ZBL": 1.86, "Kr–C": 1.75, "Molière": 2.05}, "formulas'_errors_in_%_of_r²SCAN's_area": {"ZBL": 1.3, "Kr–C": -4.9, "Molière": 12.0}, "nuclear_stopping": {"Rh on Ag": {"energy_in_the_laboratory_eV": 1954, "eV_Å²": {"r²SCAN": 1790.0, "ZBL": 1820.0}}, "Ag on Rh": {"energy_in_the_laboratory_eV": 2048, "eV_Å²": {"r²SCAN": 1880.0, "ZBL": 1900.0}}}}, {"energy_eV": 3000, "area_Å²": {"r²SCAN": 1.02, "LDA": 1.01, "PBE0": 1.02, "ωB97M-V": 1.02, "Hartree–Fock": 1.02, "MP2": 1.02, "CCSD(T)": 1.02, "ZBL": 0.998, "Kr–C": 0.944, "Molière": 1.12}, "formulas'_errors_in_%_of_r²SCAN's_area": {"ZBL": -1.8, "Kr–C": -7.1, "Molière": 10.0}, "nuclear_stopping": {"Rh on Ag": {"energy_in_the_laboratory_eV": 5862, "eV_Å²": {"r²SCAN": 2980.0, "ZBL": 2920.0}}, "Ag on Rh": {"energy_in_the_laboratory_eV": 6145, "eV_Å²": {"r²SCAN": 3120.0, "ZBL": 3060.0}}}}]}, "electronic_states": {"about": "In r²SCAN. The screening is the energy as a share of the bare nuclei's repulsion. The spin is the excess of electrons with one spin over those with the other, or 2S. Where S² is well over S(S + 1), the determinant mixes several spin states, and its spin needn't be the true ground state's. Other methods' spins are given where their lowest configuration's differs. A dipole is positive if the second atom's end is. The next configuration's energy is over the lowest's, and is given only where one that was run lies within 1 eV. It has to differ in its numbers of σ, π, δ or φ electrons, or of doubly filled orbitals.", "values": [{"distance_Å": 0.35, "screening": 0.0961, "electrons": "36 σ, 38 π, 14 δ, 4 φ", "spin": 4, "S²": 6.03, "highest_filled_level_eV": -5.31, "dipole_D": 1.04, "starts_tried": 19}, {"distance_Å": 0.4, "screening": 0.0753, "electrons": "36 σ, 38 π, 14 δ, 4 φ", "spin": 4, "S²": 6.04, "highest_filled_level_eV": -5.14, "dipole_D": -0.88, "starts_tried": 22}, {"distance_Å": 0.45, "screening": 0.0605, "electrons": "36 σ, 37 π, 16 δ, 3 φ", "spin": 6, "S²": 12.03, "highest_filled_level_eV": -4.44, "dipole_D": -0.96, "spin_in_other_methods": {"Hartree–Fock": 8}, "next_configuration_eV": 0.06, "starts_tried": 29}, {"distance_Å": 0.5, "screening": 0.0497, "electrons": "36 σ, 38 π, 17 δ, 1 φ", "spin": 4, "S²": 6.04, "highest_filled_level_eV": -5.39, "dipole_D": -1.5, "next_configuration_eV": 0.74, "starts_tried": 23}, {"distance_Å": 0.6, "screening": 0.034, "electrons": "36 σ, 40 π, 16 δ", "spin": 0, "S²": 0.29, "highest_filled_level_eV": -5.45, "dipole_D": -1.53, "next_configuration_eV": 0.87, "starts_tried": 12}, {"distance_Å": 0.7, "screening": 0.0228, "electrons": "36 σ, 40 π, 16 δ", "spin": 0, "S²": 0.0, "highest_filled_level_eV": -4.9, "dipole_D": -2.13, "spin_in_other_methods": {"Hartree–Fock": 2}, "next_configuration_eV": 0.12, "starts_tried": 13}, {"distance_Å": 0.8, "screening": 0.0151, "electrons": "37 σ, 39 π, 16 δ", "spin": 2, "S²": 2.01, "highest_filled_level_eV": -5.09, "dipole_D": -0.97, "next_configuration_eV": 0.35, "starts_tried": 12}, {"distance_Å": 0.9, "screening": 0.0102, "electrons": "37 σ, 39 π, 16 δ", "spin": 2, "S²": 2.01, "highest_filled_level_eV": -5.0, "dipole_D": -1.24, "next_configuration_eV": 0.24, "starts_tried": 18}, {"distance_Å": 1.0, "screening": 0.00707, "electrons": "38 σ, 38 π, 16 δ", "spin": 2, "S²": 2.02, "highest_filled_level_eV": -5.15, "dipole_D": 0.35, "next_configuration_eV": 0.14, "starts_tried": 17}, {"distance_Å": 1.1, "screening": 0.005, "electrons": "37 σ, 39 π, 16 δ", "spin": 4, "S²": 6.01, "highest_filled_level_eV": -4.86, "dipole_D": -0.85, "next_configuration_eV": 0.51, "starts_tried": 22}, {"distance_Å": 1.2, "screening": 0.00353, "electrons": "37 σ, 39 π, 16 δ", "spin": 2, "S²": 2.65, "highest_filled_level_eV": -4.46, "dipole_D": -1.22, "spin_in_other_methods": {"Hartree–Fock": 4, "MP2": 0}, "next_configuration_eV": 0.08, "starts_tried": 20}, {"distance_Å": 1.3, "screening": 0.00246, "electrons": "37 σ, 39 π, 16 δ", "spin": 2, "S²": 2.12, "highest_filled_level_eV": -4.21, "dipole_D": -0.96, "spin_in_other_methods": {"LDA": 0, "Hartree–Fock": 0}, "next_configuration_eV": 0.14, "starts_tried": 20}, {"distance_Å": 1.4, "screening": 0.0017, "electrons": "36 σ, 40 π, 16 δ", "spin": 0, "S²": 0.0, "highest_filled_level_eV": -3.8, "dipole_D": -1.98, "spin_in_other_methods": {"Hartree–Fock": 2}, "next_configuration_eV": 0.18, "starts_tried": 17}, {"distance_Å": 1.5, "screening": 0.00115, "electrons": "36 σ, 40 π, 16 δ", "spin": 0, "S²": 0.0, "highest_filled_level_eV": -4.09, "dipole_D": -1.46, "next_configuration_eV": 0.34, "starts_tried": 18}, {"distance_Å": 1.6, "screening": 0.000764, "electrons": "36 σ, 40 π, 16 δ", "spin": 0, "S²": 0.0, "highest_filled_level_eV": -4.38, "dipole_D": -1.14, "next_configuration_eV": 0.22, "starts_tried": 18}, {"distance_Å": 1.8, "screening": 0.000299, "electrons": "37 σ, 39 π, 16 δ", "spin": 2, "S²": 2.01, "highest_filled_level_eV": -4.63, "dipole_D": -0.49, "next_configuration_eV": 0.07, "starts_tried": 20}, {"distance_Å": 2.0, "screening": 4.45e-05, "electrons": "37 σ, 40 π, 15 δ", "spin": 2, "S²": 2.02, "highest_filled_level_eV": -4.86, "dipole_D": -0.48, "next_configuration_eV": 0.15, "starts_tried": 23}, {"distance_Å": 2.2, "screening": -8.08e-05, "electrons": "37 σ, 40 π, 15 δ", "spin": 2, "S²": 2.02, "highest_filled_level_eV": -4.99, "dipole_D": -0.39, "next_configuration_eV": 0.17, "starts_tried": 21}, {"distance_Å": 2.4, "screening": -0.000135, "electrons": "37 σ, 40 π, 15 δ", "spin": 2, "S²": 2.03, "highest_filled_level_eV": -5.05, "dipole_D": -0.31, "next_configuration_eV": 0.16, "starts_tried": 22}]}, "convergence_with_the_basis": [{"distance_Å": 0.5, "r²SCAN_eV": {"double_zeta": 3053.3, "triple_zeta": 3027.1, "quadruple_zeta": 3015.6}, "triple_over_quadruple_in_%": 0.4}, {"distance_Å": 0.9, "r²SCAN_eV": {"double_zeta": 350.7, "triple_zeta": 344.4, "quadruple_zeta": 342.3}, "triple_over_quadruple_in_%": 0.6}, {"distance_Å": 1.4, "r²SCAN_eV": {"double_zeta": 37.68, "triple_zeta": 36.88, "quadruple_zeta": 36.76}, "triple_over_quadruple_in_%": 0.3}, {"distance_Å": 1.8, "r²SCAN_eV": {"double_zeta": 5.204, "triple_zeta": 5.061, "quadruple_zeta": 5.05}, "triple_over_quadruple_in_%": 0.2}], "against_VASP": {"about": "How close VASP's PAW files can come. These are other runs than those above: r²SCAN without spin and with Fermi smearing of 0.3 eV, for the pair and its atoms, so that both codes treat spin and occupations alike. The values are free energies. VASP had its PBE-made files, a cubic box of 11 Å and the stated cutoff. Its error is against PySCF with all electrons, and includes those of its frozen cores, its overlapping spheres, its cutoff and its box, and that of PySCF's basis. The box's reached 3.5% in tests with Cs, at 3 eV. VASP's error is given as a percentage only where the all-electron repulsion is over 3 eV. A null is a run that didn't converge or finish, as VASP's may not where its spheres overlap far.", "values": [{"distance_Å": 1.0, "all_electrons_eV": 214.9, "VASP_eV": {"Rh and Ag at 400 eV": 56.7, "Rh_pv and Ag_pv at 400 eV": 209.3, "Rh_sv_GW and Ag_sv_GW at 900 eV": 257.1}, "error_in_%": {"Rh and Ag at 400 eV": -73.6, "Rh_pv and Ag_pv at 400 eV": -2.6, "Rh_sv_GW and Ag_sv_GW at 900 eV": 19.6}}, {"distance_Å": 1.1, "all_electrons_eV": 138.1, "VASP_eV": {"Rh and Ag at 400 eV": 35.77, "Rh_pv and Ag_pv at 400 eV": 126.9, "Rh_sv_GW and Ag_sv_GW at 900 eV": 154.1}, "error_in_%": {"Rh and Ag at 400 eV": -74.1, "Rh_pv and Ag_pv at 400 eV": -8.1, "Rh_sv_GW and Ag_sv_GW at 900 eV": 11.6}}, {"distance_Å": 1.2, "all_electrons_eV": 89.08, "VASP_eV": {"Rh and Ag at 400 eV": 25.26, "Rh_pv and Ag_pv at 400 eV": 78.91, "Rh_sv_GW and Ag_sv_GW at 900 eV": 95.02}, "error_in_%": {"Rh and Ag at 400 eV": -71.6, "Rh_pv and Ag_pv at 400 eV": -11.4, "Rh_sv_GW and Ag_sv_GW at 900 eV": 6.7}}, {"distance_Å": 1.3, "all_electrons_eV": 57.11, "VASP_eV": {"Rh and Ag at 400 eV": 19.46, "Rh_pv and Ag_pv at 400 eV": 50.58, "Rh_sv_GW and Ag_sv_GW at 900 eV": 59.83}, "error_in_%": {"Rh and Ag at 400 eV": -65.9, "Rh_pv and Ag_pv at 400 eV": -11.4, "Rh_sv_GW and Ag_sv_GW at 900 eV": 4.8}}, {"distance_Å": 1.4, "all_electrons_eV": 36.31, "VASP_eV": {"Rh and Ag at 400 eV": 15.45, "Rh_pv and Ag_pv at 400 eV": 33.28, "Rh_sv_GW and Ag_sv_GW at 900 eV": 37.59}, "error_in_%": {"Rh and Ag at 400 eV": -57.4, "Rh_pv and Ag_pv at 400 eV": -8.4, "Rh_sv_GW and Ag_sv_GW at 900 eV": 3.5}}, {"distance_Å": 1.5, "all_electrons_eV": 22.82, "VASP_eV": {"Rh and Ag at 400 eV": 12.12, "Rh_pv and Ag_pv at 400 eV": 22.07, "Rh_sv_GW and Ag_sv_GW at 900 eV": 23.33}, "error_in_%": {"Rh and Ag at 400 eV": -46.9, "Rh_pv and Ag_pv at 400 eV": -3.3, "Rh_sv_GW and Ag_sv_GW at 900 eV": 2.3}}, {"distance_Å": 1.6, "all_electrons_eV": 14.06, "VASP_eV": {"Rh and Ag at 400 eV": 9.042, "Rh_pv and Ag_pv at 400 eV": 14.26, "Rh_sv_GW and Ag_sv_GW at 900 eV": 14.24}, "error_in_%": {"Rh and Ag at 400 eV": -35.7, "Rh_pv and Ag_pv at 400 eV": 1.4, "Rh_sv_GW and Ag_sv_GW at 900 eV": 1.3}}, {"distance_Å": 1.8, "all_electrons_eV": 4.59, "VASP_eV": {"Rh and Ag at 400 eV": 3.675, "Rh_pv and Ag_pv at 400 eV": 4.824, "Rh_sv_GW and Ag_sv_GW at 900 eV": 4.618}, "error_in_%": {"Rh and Ag at 400 eV": -19.9, "Rh_pv and Ag_pv at 400 eV": 5.1, "Rh_sv_GW and Ag_sv_GW at 900 eV": 0.6}}, {"distance_Å": 2.0, "all_electrons_eV": 0.51, "VASP_eV": {"Rh and Ag at 400 eV": 0.338, "Rh_pv and Ag_pv at 400 eV": 0.561, "Rh_sv_GW and Ag_sv_GW at 900 eV": 0.515}}, {"distance_Å": 2.2, "all_electrons_eV": -1.145, "VASP_eV": {"Rh and Ag at 400 eV": -1.192, "Rh_pv and Ag_pv at 400 eV": -1.135, "Rh_sv_GW and Ag_sv_GW at 900 eV": -1.143}}, {"distance_Å": 2.4, "all_electrons_eV": -1.687, "VASP_eV": {"Rh and Ag at 400 eV": -1.71, "Rh_pv and Ag_pv at 400 eV": -1.683, "Rh_sv_GW and Ag_sv_GW at 900 eV": -1.683}}]}, "notes_on_the_results": {"doubts": ["At 0.45 Å a coupled-cluster amplitude is over 0.25, so one determinant describes the pair poorly, and MP2 and CCSD(T) are less sure there."]}, "run_times": ["a free atom's levels in PySCF, in r²SCAN and then Hartree–Fock, to choose its frozen core, 2 runs (1 atoms): 4 to 23 s each on 16 vCPUs (AMD EPYC).", "all-electron runs of a free atom in PySCF: a search of its configurations in r²SCAN, and then LDA, PBE0, ωB97M-V, Hartree–Fock, MP2 and CCSD(T), 2 runs (1 atoms): 135 to 159 s each on 16 vCPUs (AMD EPYC, Intel Xeon).", "all-electron runs of the pair at each distance in PySCF: a search of its configurations in r²SCAN, and then LDA, PBE0, ωB97M-V, Hartree–Fock, MP2 and CCSD(T) (2 atoms): 8,395 s on 32 vCPUs (AMD EPYC).", "a search of the pair's configurations, in all-electron Hartree–Fock in PySCF (2 atoms): 4,403 s on 16 vCPUs (Intel Xeon).", "all-electron runs of a free atom in PySCF, from each high-spin filling of its s and d orbitals: r²SCAN, LDA, PBE0, ωB97M-V, Hartree–Fock, MP2 and CCSD(T), 2 runs (1 atoms): 34 to 159 s each on 16 vCPUs (AMD EPYC).", "all-electron r²SCAN single points without spin in PySCF, of the pair and its atoms (2 atoms): 233 s on 16 vCPUs (AMD EPYC)."]}